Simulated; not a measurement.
{"formula": "SbNS2Cl8", "space_group": "P2_1/c", "property": "Bader charges", "method": {"name": "r²SCAN+rVV10, with Bader's analysis of the density", "program": "our DFT code", "known_error": "In our tests on over 100 crystals, our DFT code's and VASP's mean charges of an element differed by 0.01 e in the median, and by about 0.3 e at most, in perchlorates, where our DFT code's match a calculation with all the electrons."}, "notes": ["Sites are numbered by element in the order of the structure's list, and are given only where an element's atoms differ by 0.05 e or more.", "A Bader charge is not an oxidation state: in a salt it's usually smaller, and in an alloy it also counts how the atoms share the space.", "Our own script averages the atoms' charges, and gives any maximum of the density on a bond between two like atoms of a non-metal or metalloid to those atoms.", "The values leave out spin–orbit coupling.", "The remaining notes are on the crystal's structure and ground state.", "In a crystal of molecules, the gap in r²SCAN+rVV10 was typically 35 to 45% narrower than by G₀W₀ in our tests."], "values": {"mean_charges_e": {"Sb": 2.36, "N": -1.55, "S": 1.32, "Cl": -0.43}, "charges_of_unlike_sites_e": {"Cl1": -0.52, "Cl2": -0.52, "Cl3": -0.52, "Cl4": -0.17, "Cl5": -0.53, "Cl6": -0.15, "Cl7": -0.52, "Cl8": -0.52}, "mean_basin_volumes_Å3": {"Sb": 12.2, "N": 16.1, "S": 18.4, "Cl": 30.1}}, "structure": {"cell": {"a": 7.212, "b": 11.131, "c": 15.762, "beta": 98.3}, "sites": [["Sb", "4e", 0.2506, 0.1975, 0.3485], ["N", "4e", 0.2303, 0.7128, 0.9405], ["S", "4e", 0.2006, 0.7197, 0.5225], ["S", "4e", 0.2776, 0.7116, 0.8485], ["Cl", "4e", 0.0187, 0.1469, 0.8225], ["Cl", "4e", 0.0221, 0.0587, 0.3839], ["Cl", "4e", 0.1909, 0.1382, 0.2019], ["Cl", "4e", 0.2371, 0.541, 0.5077], ["Cl", "4e", 0.3072, 0.2401, 0.9965], ["Cl", "4e", 0.3159, 0.6205, 0.3085], ["Cl", "4e", 0.4761, 0.1581, 0.8127], ["Cl", "4e", 0.4925, 0.0516, 0.3793]], "relaxed_in": "r²SCAN+rVV10", "starting_structure": "a calculated one from the Materials Project"}, "ground_state": {"method": "r²SCAN+rVV10", "program": "our DFT code", "energy_above_hull_meV_per_atom": 39, "magnetic_order": "none"}, "notes_on_the_results": {"notes": ["The basins leave out 2% of the cell, where the density is under 0.001 electrons per bohr³."]}, "run_times": {"this_property": ["Our DFT code, r²SCAN+rVV10 single point with Bader charges (48 atoms, 36 k-points): 63 s on 16 vCPUs (Intel Xeon)."]}}